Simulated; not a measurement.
{"formula": "Na2CaUSe4", "space_group": "P2/m", "property": "electric field gradients and quadrupole couplings", "method": {"name": "r²SCAN+rVV10", "program": "dft", "known_error": "In our tests on 74 crystals, none a known magnet or with a U, 83 quadrupole couplings lay typically 10% from the measured ones, but small ones can be far off, and in four salts with nearly degenerate d orbitals Fe's Mössbauer splittings were mostly 1.6 to 3 times too large."}, "notes": ["The gradients are for atoms at rest. Vzz is the tensor's principal value of largest size. A coupling is the size of eQVzz/h, for the isotope's tabulated quadrupole moment Q (Stone, IAEA, INDC(NDS)-0833, 2021). A site's number counts its element's sites in the structure's order.", "Spin–orbit coupling is left out, which can move the gradients at and beside U. In our tests it moved some heavy elements' by next to nothing, and Bi's in Bi₂Se₃ by over half.", "The gradients are those of the magnetic state, whose order, uneven filling of the orbitals or slight distortion can give a site a gradient or an asymmetry that the structure's symmetry forbids. Where it makes a site's atoms differ, the largest is given. An NQR line leaves out the hyperfine field of that order, which would split it.", "The remaining notes are on the crystal's structure and ground state.", "A partly filled 5f shell has several states in r²SCAN, and a calculation can end in one that is up to 0.1 eV per atom above the lowest, with another gap and another ranking of the magnetic orders.", "The ground state's moments on uranium are the spins alone, without the orbital moments that spin–orbit coupling brings. The real moments on uranium, and their order, may be quite different, or they may vanish.", "r²SCAN puts the filled 5f levels of uranium too high and the empty ones too low, so the real gap may be much wider than r²SCAN's.", "r²SCAN+rVV10 can choose the wrong magnetic order, or give one to a crystal that really has none."], "caution": "The crystal's structure or ground state is in some doubt; see the notes after the results.", "values": {"sites": {"Na1": {"Vzz_1e21_V_per_m2": -0.067, "asymmetry": 0.3, "Vzz_axis": "at 45° to its shortest bond (to Se)", "isotope": "23Na", "quadrupole_coupling_size_MHz": 0.168, "highest_NQR_line_MHz": 0.085}, "Na2": {"Vzz_1e21_V_per_m2": -0.131, "asymmetry": 0.72, "Vzz_axis": "at 39° to its shortest bond (to Se)", "isotope": "23Na", "quadrupole_coupling_size_MHz": 0.329, "highest_NQR_line_MHz": 0.179}, "Ca": {"Vzz_1e21_V_per_m2": 0.66, "asymmetry": 0.43, "isotope": "43Ca", "quadrupole_coupling_size_MHz": 0.647, "highest_NQR_line_MHz": 0.136}, "U": {"Vzz_1e21_V_per_m2": null}, "Se1": {"Vzz_1e21_V_per_m2": 1.07, "asymmetry": 0.65}, "Se2": {"Vzz_1e21_V_per_m2": -2.07, "asymmetry": 0.37}}}, "structure": {"cell": {"a": 7.202, "b": 4.208, "c": 7.219, "beta": 109.15}, "sites": [["Na", "1a", 0, 0, 0], ["Na", "1e", 0.5, 0.5, 0], ["Ca", "1f", 0, 0.5, 0.5], ["U", "1g", 0.5, 0, 0.5], ["Se", "2m", 0.2575, 0, 0.7328], ["Se", "2n", 0.2621, 0.5, 0.2646]], "relaxed_in": "r²SCAN+rVV10", "starting_structure": "a calculated one from the Alexandria database"}, "ground_state": {"method": "r²SCAN+rVV10", "program": "dft", "energy_above_hull_meV_per_atom": 11, "magnetic_order": "antiferromagnetic", "kind_of_order_is_decided_in_this_method": false}, "notes_on_the_results": {"notes": ["In 10²¹ V/m², Vzz comes out as +4.26 (asymmetry 0.47) at U. That isn't given as a value, since the f shell may be partly filled, and this calculation can't be relied on for which of its orbitals are filled.", "The remaining notes are on the crystal's structure and ground state.", "The magnetic order is undecided, since the lowest states are too close to rank with confidence."]}, "run_times": {"this_property": ["r²SCAN+rVV10 single point with electric field gradients (16 atoms, 100 k-points, spin-polarised): 8.3 min on 16 vCPUs (Intel Xeon)."]}}